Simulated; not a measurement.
{"formula": "CaNiCu2", "space_group": "R-3m", "property": "phonon-limited electrical resistivity", "method": {"name": "Harmonic phonons and their coupling to the electrons by linear response in r²SCAN, without spin–orbit coupling, and then the Boltzmann equation, whose result our own script scales to the converged plasma energy", "program": "dft", "known_error": "In our tests it gave 0.35 to 1.6 times the measured resistivities of 37 compounds, and typically 0.85 times."}, "notes": ["The mesh of phonons stands for a supercell 14 Å wide. The electrons' smearing of 0.4 eV, with which the phonons were calculated, can hide a weak charge-density wave. For the sums over the Fermi surface, the phonons and their coupling were interpolated onto a much denser mesh.", "The resistivity that is given without an axis is the inverse of the conductivity's mean over directions, the mean free path is a mean too, and the plasma energy a root mean square.", "In our tests on 20 superconductors, λ in r²SCAN was typically 1.5 times the value inferred from experiment."], "caution": "Some of these results are doubtful; see the notes after them.", "structure": {"cell": {"a": 5.061, "c": 24.57}, "sites": [["Ca", "3a", 0, 0, 0], ["Ca", "6c", 0, 0, 0.1411], ["Ni", "3b", 0, 0, 0.5], ["Ni", "6c", 0, 0, 0.3322], ["Cu", "18h", 0.1657, 0.8343, 0.4135]], "relaxed_in": "r²SCAN", "starting_structure": "a calculated one from the Open Quantum Materials Database"}, "values": {"resistivity_300K_microohm_cm": 16, "resistivity_by_axis_300K_microohm_cm": {"a": 16, "c": 17}, "resistivity_rise_300K_percent_per_K": 0.36, "resistivity_77K_microohm_cm": 2.8, "resistivity_of_8nm_wire_along_best_of_three_axes_300K_microohm_cm": 32, "current_weighted_mean_free_path_300K_nm": 10, "drude_lifetime_300K_fs": 19, "electronic_thermal_conductivity_by_wiedemann_franz_300K_W_per_m_K": 45, "plasma_energy_eV": 4.0, "plasma_energy_by_axis_eV": {"a": 4.1, "c": 3.8}, "root_mean_square_fermi_speed_1e6_m_per_s": 0.48, "states_of_both_spins_at_fermi_level_per_eV_per_atom": 0.41, "electron_phonon_coupling_lambda": 0.21, "transport_electron_phonon_coupling": 0.22, "phonon_energy_below_which_half_of_the_transport_coupling_lies_meV": 15, "phonon_energy_below_which_half_of_the_resistivity_at_77K_lies_meV": 11}, "ground_state": {"method": "r²SCAN", "program": "dft", "energy_above_hull_meV_per_atom": 18, "magnetic_order": "none"}, "notes_on_the_results": {"notes": ["The density of states is averaged over much less than 0.1 eV, and a mean over that range differs from it.", "In μΩ cm, the resistivity is 1207 times the transport coupling, λ_tr, over the square of the plasma energy in eV, times 0.97 for how fully 300 K excites the phonons, and times 1.04 for the rest: the current favours the states that scatter least, and the bands change within kT of the Fermi level. The rise with temperature and the value at 77 K are by Ziman's formula, which at 77 K lay 10 to 80% above the full Boltzmann equation in our tests.", "The wire is a square one along a, the best of three directions at right angles, whose walls scatter every electron diffusely. Wires in other directions may differ: in our two tests on cubic metals, they gave up to 7% more in NiAl, and about twice as much in ReO₃.", "The mean free path isn't scaled to the converged plasma energy, and its convergence with the mesh for the Fermi surface wasn't checked. With an eighth of the points on the mesh for the Fermi surface, the resistivity comes out within 1%, and the wire's differs by under 1%. The full mesh's density of states is within 3% of the converged one. The phonons' own mesh wasn't refined. At q = (0, 0, 1.5) and q = (0.5, 0, 0.5) in the reciprocal axes of the cell that is given, where a distortion would double the primitive cell, the phonons are merely interpolated, so an instability there could be missed."]}, "run_times": {"this_property": ["r²SCAN single point, 2 runs (12 atoms): 6 s (49 k-points) and 51 s (500 k-points) on 4 vCPUs (Intel Xeon).", "r²SCAN relaxation (12 atoms, 242 k-points, 3 steps): 11 s on 16 vCPUs (Intel Xeon).", "r²SCAN DFPT electron–phonon coupling with its ground state, Boltzmann resistivity and Eliashberg equations (12 atoms, 128 k-points, 16-point q-mesh, 3,456-point fine k- and q-mesh): 24 min on 60 vCPUs (Intel Xeon).", "Together these used 24 vCPU-hours."]}}